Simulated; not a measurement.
{"formula": "CaPtO3", "space_group": "Cmcm", "property": "relaxed structure and ground state", "method": {"name": "BLYP", "program": "dft", "in_general": "The crystal is relaxed with density functional theory in a plane-wave PAW code, using BLYP, a GGA functional, with spin. DFT starts from a learned potential's guess (PET-MAD or PET-OMat) where that lies near the starting structure, and from the starting structure too where the guess goes far. A few collinear magnetic orders are tried wherever a moment survives, and the relaxation keeps the starting symmetry unless such an order lowers it. All this is at 0 K, for perfectly ordered crystals, without zero-point energy, spin–orbit coupling, a Hubbard U or long-range dispersion forces."}, "structure": {"cell": {"a": 3.219, "b": 10.133, "c": 7.5}, "sites": [["Ca", "4c", 0, 0.2529, 0.25], ["Pt", "4a", 0, 0, 0], ["O", "4c", 0, 0.9155, 0.25], ["O", "8f", 0, 0.3723, 0.5467]], "relaxed_in": "BLYP", "starting_structure": "a measured one from the Crystallography Open Database", "before_relaxation": {"space_group": "Cmcm", "cell": {"a": 3.126, "b": 9.92, "c": 7.351}, "sites": [["Ca", "4c", 0, 0.25, 0.25], ["Pt", "4a", 0, 0, 0], ["O", "4c", 0, 0.9253, 0.25], ["O", "8f", 0, 0.377, 0.5451]]}}, "values": {"volume_Å3_per_atom": 12.23, "density_g_per_cm3": 7.69, "formation_energy_eV_per_atom": -1.682, "band_gap_eV": 1.16, "least_direct_gap_eV": 1.25, "magnetic_order": "none"}, "measured": ["Measured at an unlisted temperature: a = 3.126 Å, b = 9.920 Å and c = 7.351 Å (Ohgushi et al., Physics and Chemistry of Minerals, 2008; COD 9010961). That crystal was made under high pressure. The relaxed volume is 7.3% larger. In the measured cell, the relaxed fractional coordinates put every atom within 0.10 Å of its measured place."], "notes_on_the_results": {"notes": ["Relaxed CaPtO₃: space group Cmcm, 10 atoms in the primitive cell, 12.23 Å³ per atom, 7.69 g/cm³", "Neighbours: Ca has 8 O (2 at 2.30, 2 at 2.53 and 4 at 2.55 Å). Pt has 6 O (2 at 2.06 and 4 at 2.09 Å) [PtO₆ octahedron, angles 80 to 100°]. O1 has 2 Pt at 2.06 Å (131° apart) and 2 Ca at 2.30 Å. O2 has 2 Pt at 2.09 Å (100° apart) and 3 Ca (1 at 2.53 and 2 at 2.55 Å). The shortest Ca–Pt distance is 3.18 Å, Ca–Ca 3.22 Å and Pt–Pt 3.22 Å.", "Formation energy: −1.682 eV per atom, from fcc Ca (space group Fm-3m), fcc Pt (space group Fm-3m) and O₂ molecules.", "Magnetism: no moments survive from a start with parallel spins.", "Band gap (BLYP): 1.16 eV, indirect, from a point near k = (0.45, 1, 0) to a point near k = (0.35, 1, 0.32). The least direct gap is 1.25 eV, at a point near k = (0.37, 1, 0). Here k is in the reciprocal axes of the conventional cell."]}, "run_times": {"this_calculation": ["BLYP single point, 2 runs (10 atoms): 5 s (96 k-points, spin-polarised) and 6 s (324 k-points) on 4 vCPUs (AMD EPYC).", "BLYP relaxation (10 atoms, 96 k-points, 7 steps): 6 s on 4 vCPUs (AMD EPYC).", "BLYP single point with band energies, 2 runs (10 atoms, 80 k-points): 4 s (bands at 24 k-points) and 6 s (bands at 101 k-points) on 4 vCPUs (AMD EPYC).", "Together these used 1.8 vCPU-minutes."]}}